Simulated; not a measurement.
{"film": "amorphous In–Ga–Zn oxide (In:Ga:Zn = 5:1:3)", "defect": "one added H", "series": "Added H atoms in amorphous In–Ga–Zn oxide (In:Ga:Zn = 5:1:3), from site to site", "method": "Plane-wave PAW DFT in our DFT code, at the one k-point (¼, ¼, ¼) and at the film's own fixed lattice. r²SCAN found the structures, with the middle of a smooth cutoff at 330 eV in the searches and then at 540 eV. HSE06, DD-PBE0 and HISS are single points at those structures, at 510 eV. DD-PBE0 has 1/ε∞ = 0.255 of exact exchange, by the film's calculated ε∞, and HISS is a double range-separated hybrid. An even number of electrons was relaxed without spin, and then tested for a lower magnetic state in r²SCAN, but in the hybrids only at saddles with a narrow gap. \"HSE06, relaxed\" is no single point, but has each structure converged again in HSE06. At each charge DFT relaxed starting structures about the site, and for a full shell that stayed there a learned potential proposed more. The lowest form at the site was taken, which needn't be the lowest in the cell. Where hops were searched, it then settled, step by step, into any lower minimum that it reaches with its electrons kept, either over less than 0.2 eV or, if that minimum is no hop away, by a way no higher than its lowest hop. Values are for the settled form unless they say otherwise. H was searched throughout one sphere, of radius 3.5 Å about an O, so its forms lie at different places. At +1 it's a hydroxyl. At −1 it was searched as H⁻ on metal, and separately as a hydroxyl beside two electrons that metals trap within 4.2 Å of the H, and a level takes the lower of those in each method unless it says otherwise. That second search mostly began by drawing two metals together as the O between them made way. It had no learned potential, hops or settling, so how fast its form arises is unknown, and charge 0 wasn't started from it. A formation energy has the Fermi level at the conduction edge, counts O from ½O₂ and H from ½H₂ at rest, and has Kumagai and Oba's correction for a charge's images. A level (q/q′) is the Fermi level at which those charges tie. Levels are counted from the same method's conduction edge in the perfect cell, with its atoms at rest, so a negative one is in the gap and a positive one in the band. That edge is at Γ, from a 2×2×2 mesh. Electrons that spread over more than a quarter of the atoms are the band's, and give no value. Atoms' shares and charges, lengths and harmonic wavenumbers are r²SCAN's. A free energy adds the ideal gas and three modes for each atom that comes or goes, and no other change in the film's vibrations or edges. To see whether the glass itself had relaxed, each full shell's form was undone, with any missing O put back in the best of up to 25 holes. A form one hop away wasn't, and may include such a gain. It's the end of one of the lowest few hops, and others may end lower. In, Ga and Zn count as bonded to O within 2.65, 2.35 and 2.5 Å, and to H within 2.45, 2.2 and 2.25. A bond to O is broken or made if it passes that by 0.15 Å on both sides. Coordinates are in Å from the O, the vacant site, the H or the middle of two H.", "film's_making": "The film is modelled by 6 cubic, periodic and stoichiometric cells of 168 atoms, with no surface and no hydrogen of their own. A learned potential cooled each from a melt, at 10 K/ps from 1,900 to 700 K, at no pressure. 2 more of this film's cells were dropped for beginning to crystallise. r²SCAN relaxed the cells to zero pressure, though a cube keeps a shear stress of about 1 GPa, and aged them: it put a vacancy (neutral, and +2) or a proton at each O, or a hydride beside each metal atom, relaxed, undid that and relaxed again, and kept any form that was over 0.04 eV lower with no O–O or metal–metal bond. A wider search can still find lower ones. A sputtered or ALD film isn't made so, and its structure may differ.", "known_errors": "At 34 sites r²SCAN's search was repeated with twice the effort and another seed. Of their 60 forms, 49 kept their energy within 0.05 eV. Seven came out lower, by up to 0.4 eV (about 30% of r²SCAN's gap), and four higher, by up to 0.75. Forms in five compositions were relaxed again in cells eight times as large, in r²SCAN at the lower cutoff and with no new search. Some bare vacancies then gave their electrons to the band, and fell by 0.4 to 1.5 eV (30% of r²SCAN's gap or more), so the small cell can hold forms that a film wouldn't. They were all three neutral ones whose filled level lay within 0.3 eV of the conduction edge, three of 13 from there to 0.7, and seven of nine at +1 within 0.6, but none of 13 deeper forms. With electrons kept at the defect, 39 levels moved by 0.05 eV (root mean square; 4% of that gap), and 81 formation energies by 0.06, but 20 others, in which more than five atoms move over 0.5 Å, by 0.18 (15%). At the same structures, 16 r²SCAN levels differed in VASP by 0.04 eV, and 40 formation energies by 0.07 (root mean squares; 3 and 5% of the gap). From each method's conduction edge, 29 levels lay on average 0.57 eV higher in r²SCAN than in the RPA with G₀W₀'s edge, and 0.40 higher in HSE06 (19 and 14% of G₀W₀'s gap). DD-PBE0's and HISS's differed from the RPA's by 2 and 5% of it (root mean squares), though their gaps are 17% wider. Those tests were made before the hydroxyl was searched at −1. With about twice the starts its energy stayed within 0.05 eV at 17 of 24 sites, fell at six, by up to 0.3 eV (about 25% of r²SCAN's gap), and rose at one, by 0.4. A site then also starts from the whole cell's other minima, which lowered about one in eight, by a median of 0.3 eV and up to 1.2. Others may be missed by as much. In cells eight times as large, 20 forms with two electrons trapped beside one H were relaxed again too. Five of the nine whose filled level lay over r²SCAN's conduction edge or within 0.3 eV of it gave them to the band, but none of 11 deeper ones. With their electrons kept, their levels moved by 0.05 eV (root mean square; 3% of r²SCAN's gap). With the hydroxyl, 13 r²SCAN levels differed in VASP by 0.02 eV (2% of the gap), and 11 lay on average 0.57 eV over the RPA's, HSE06's 0.36 over, DD-PBE0's 0.04 under and HISS's 0.06 over (19, 12, 1 and 2% of G₀W₀'s gap). The correction for images puts its whole charge at the H, which by a model of two point charges lowers its level by about 0.02 eV.", "lab_check": "We found no measured thermodynamic level or formation energy of this defect in an amorphous film, so those and their trends with composition are unchecked. r²SCAN and HSE06 make H a shallow donor in crystalline ZnO, In₂O₃ and β-Ga₂O₃, as H or muonium is observed to be, while DD-PBE0 and HISS put its (+1/−1) level 0.3 eV under β-Ga₂O₃'s conduction edge. In dense amorphous InGaZnO₄ each method makes the lowest H⁺ stabler than the lowest H⁻ up to the conduction edge, in all eight cells, and in HSE06 no neutral atom was stable at any of 58 sites, as measured carriers and muons imply. A hydroxyl beside two trapped electrons, which was searched after that check, is stabler than the cell's lowest H⁺ at the edge in one of them in DD-PBE0 and HISS, and in none in r²SCAN or HSE06. With no bar set, H⁻'s filled level there (at the 50 or so sites where it stood out from the valence band) was on average 27% shallower in HSE06 than a measured state that grows with H but may be OH's, and 3 to 6% deeper in HISS and DD-PBE0. Five of hydrogen's harmonic wavenumbers in crystalline ZnO and In₂O₃ were 5.3% from measured ones in r²SCAN (root mean square, with the stretches' anharmonicity taken out), which just misses our bar of 5%. HSE06's gap of amorphous InGaZnO₄ is 21% under measured ones, and DD-PBE0's and HISS's are 8 to 9% over.", "cell": {"atoms": "In40 Ga8 Zn24 O96", "side_Å": 13.02, "film's_density_g/cm³": 6.31}, "site": "cell 4, site 101, an O that was chosen at random, apart from its cell's others", "cell's_gap_eV": {"r²SCAN": 1.19, "HSE06": 2.26, "DD-PBE0": 3.0, "HISS": 3.17, "HSE06, relaxed": 2.32}, "calculated_static_permittivity_in_the_correction": 14.3, "charges": [{"charge": "+1", "starting_structures": "63, of which 16 went to another place or bonding", "hydrogen_is": "a hydroxyl", "hydrogen": [{"nearest_O_Å": 1.002, "next_O_Å": 1.57, "between_those_O_Å": 2.55, "nearest_O's_metals": "Zn at 2.01 Å (4 O), In at 2.17 Å (5 O), In at 2.30 Å (6 O)", "Bader_charge_e": 0.61}], "from_the_chosen_site_Å": 1.6, "film's_change": {"furthest_move": "O by 0.46 Å", "bonds_broken": "1 In–O", "bonds_made": "1 In–O"}, "atoms_within_3.5_Å_xyz": "H 0.00 0.00 0.00; O 0.43 0.77 0.47; O -0.56 -1.42 -0.39; Zn 0.56 -0.48 2.04; Ga 0.17 -1.27 -2.20; In -0.56 2.62 -0.08; In -2.56 -0.57 -0.62; In 2.41 0.99 -0.68; O 1.64 -0.19 -2.21; O -2.33 1.50 0.61; O 2.95 -0.59 0.71; O -1.45 -0.68 -2.73; O 0.75 -2.40 2.17; In -0.29 -3.31 0.52; O 1.40 2.89 -1.04; O -1.02 -0.11 3.24", "H's_wavenumbers_cm⁻¹": [2973, 1106, 1028], "formation_energy_eV": {"r²SCAN": -0.95, "HSE06": -0.79, "DD-PBE0": -0.47, "HISS": -0.41}, "of_which_the_images'_correction_in_r²SCAN_eV": 0.1, "to_add_for_a_free_energy_eV": {"for its H, against 0.05 bar of H₂": {"100 °C": 0.43}}}, {"charge": "0", "searched_without": "any start from the hydroxyl beside trapped electrons, which with one electron may be a form too, and the lowest", "starting_structures": "2, of which 2 gave electrons to the conduction band", "no_form": "r²SCAN found none here, and the hybrids weren't tried."}, {"charge": "−1", "searched_as": "H⁻ on metal", "starting_structures": "45, of which 8 went to another place or bonding and 10 gave electrons to the conduction band", "hydrogen_is": "H on metal", "hydrogen": [{"nearest_O_Å": 2.338, "its_metals": "In at 1.83 Å (5 O), Zn at 1.87 Å (4 O), In at 2.27 Å (5 O)", "Bader_charge_e": -0.44}], "from_the_chosen_site_Å": 2.43, "film's_change": {"furthest_move": "O by 0.77 Å", "move_over_0.5_Å": "1 O", "bonds_broken": "1 In–O", "bonds_made": "1 In–O"}, "atoms_within_3.5_Å_xyz": "H 0.00 0.00 0.00; In -1.28 -1.08 0.74; Zn -0.79 0.42 -1.64; In 0.53 1.88 1.15; O -0.05 2.14 -0.94; O 0.60 -2.21 0.75; O 0.04 -1.41 -2.06; Ga 1.37 -1.92 -0.91; O 1.66 0.36 1.94; O -2.53 0.24 -0.65; O -1.30 1.02 2.04; O 2.87 -0.86 -0.93; Zn 1.86 2.27 -1.64; O 2.59 2.28 0.18; In 3.39 0.33 0.71", "H's_wavenumbers_cm⁻¹": [1420, 1009, 920], "highest_filled_Kohn–Sham_level_with_over_8%_on_H,_where_near_or_over_the_valence_edge_eV": {"r²SCAN": -0.63, "HSE06": -1.49, "DD-PBE0": -2.21, "HISS": -2.26, "HSE06, relaxed": -1.59}, "formation_energy_eV": {"r²SCAN": 1.82, "HSE06": 1.64, "DD-PBE0": 1.31, "HISS": 1.25, "HSE06, relaxed": 1.59}, "of_which_the_images'_correction_in_r²SCAN_eV": 0.1, "a_lower_form_one_hop_away": {"hop": "H moves among the metals", "barrier_in_r²SCAN_eV": 0.67, "formation_energy_eV": {"r²SCAN": 1.62, "HSE06": 1.44, "DD-PBE0": 1.11, "HISS": 0.97}}, "to_add_for_a_free_energy_eV": {"for its H, against 0.05 bar of H₂": {"100 °C": 0.33, "250 °C": 0.45}}}, {"charge": "−1", "searched_as": "a hydroxyl beside two trapped electrons", "starting_structures": "97, of which 73 gave electrons to the conduction band, 2 went to another place or bonding and 3 trapped their charge elsewhere in the film. The structure given was relaxed from a minimum of another search in this cell", "hydrogen_is": "a hydroxyl", "hydrogen": [{"nearest_O_Å": 0.971, "next_O_Å": 2.42, "between_those_O_Å": 3.34, "nearest_O's_metals": "Zn at 2.01 Å (4 O), Zn at 2.14 Å (4 O), In at 2.32 Å (6 O)", "Bader_charge_e": 0.57}], "trapped_electrons": {"of_the_highest_filled_level": "Ga with 3 O has 22% (and gains 0.67 e), Zn with 4 O has 20% (and gains 0.39 e)", "closest_of_those_metals": "Ga–Zn at 2.48 Å, against 2.99 in the perfect film"}, "from_the_chosen_site_Å": 3.0, "film's_change": {"furthest_move": "O by 2.73 Å", "move_over_0.5_Å": "4 O, 5 Zn, 1 In and 1 Ga", "bonds_broken": "4 In–O, 1 Ga–O and 8 Zn–O", "bonds_made": "3 In–O and 6 Zn–O"}, "atoms_within_3.5_Å_xyz": "H 0.00 0.00 0.00; O -0.51 0.70 -0.43; O 1.79 -1.61 0.28; Zn 0.30 0.93 -2.26; Zn -2.55 0.09 -0.27; In 0.29 2.73 0.34; O -2.20 -0.99 1.68; O 0.95 -0.26 2.79; In 2.59 -0.14 1.47; O 0.86 -0.89 -2.73; In 0.88 -2.53 -1.35; O 2.31 1.82 0.74; O -0.61 2.23 2.13; O -1.00 -2.96 -0.50; Ga -1.30 -2.64 1.32; In -1.04 0.22 3.07; O 1.34 2.55 -1.61", "H's_wavenumbers_cm⁻¹": [3641, 827, 766], "trapped_electrons'_Kohn–Sham_level_eV": {"r²SCAN": -0.09, "HSE06": -0.6, "DD-PBE0": -1.29, "HISS": -1.07, "HSE06, relaxed": -0.75}, "formation_energy_eV": {"r²SCAN": 1.25, "HSE06": 1.11, "DD-PBE0": 0.78, "HISS": 0.8, "HSE06, relaxed": 1.07}, "of_which_the_images'_correction_in_r²SCAN_eV": 0.07, "relaxed_at_+1,_in_r²SCAN_at_the_lower_cutoff": {"over_the_form_given_at_+1_eV": 0.26, "film's_furthest_atom_from_its_first_place_Å": 2.46}}], "level_(+1/−1)_from_the_conduction_edge_eV": {"r²SCAN": 1.1, "HSE06": 0.95, "DD-PBE0": 0.62, "HISS": 0.61}, "that_level_with_each_form_at_−1_eV": {"searched as H⁻ on metal": {"r²SCAN": 1.38, "HSE06": 1.21, "DD-PBE0": 0.89, "HISS": 0.83}, "searched as a hydroxyl beside two trapped electrons": {"r²SCAN": 1.1, "HSE06": 0.95, "DD-PBE0": 0.62, "HISS": 0.61}}, "that_level_with_the_lower_forms_one_hop_away_eV": {"r²SCAN": 1.1, "HSE06": 0.95, "DD-PBE0": 0.62, "HISS": 0.61}, "stable_charge_at_the_conduction_edge,_before_any_hop": {"r²SCAN": "+1", "HSE06": "+1", "DD-PBE0": "+1", "HISS": "+1"}, "those_methods_agree_on_it": true, "notes": ["At charge +1, relaxing in HSE06 led to another structure, with a move of 0.5 Å, so that has no value.", "In the second form at −1, in r²SCAN, the highest filled level lies over the conduction edge or within 0.3 eV of it, so in a larger cell the band may take its electrons.", "In the second form at −1, the film doesn't go back once the defect is undone, but in r²SCAN stays 0.24 eV over where it began."], "note_on_the_runs": "A run of rough relaxations has up to four, with the time of all and the steps of the longest.", "run_times": ["rough r²SCAN relaxations of a search, in our DFT code, 32 runs (168 to 169 atoms): 73 to 644 s each on 8 vCPUs (AMD EPYC, Intel Xeon).", "relaxations with a learned potential, and not DFT, 2 runs (169 atoms): 6 to 7 s each on one shared H100.", "r²SCAN relaxation and single point, in our DFT code, 5 runs (168 to 169 atoms): 145 to 381 s each on 8 vCPUs (AMD EPYC, Intel Xeon).", "single points in HSE06, DD-PBE0, HISS, with the search for lower states, in our DFT code, 3 runs (168 to 169 atoms): 38 to 44 s each on one H200.", "HSE06 relaxation and single point, in our DFT code, 3 runs (168 to 169 atoms): 20 to 25 s each on one H200.", "r²SCAN force constants by finite differences, in our DFT code, 3 runs (169 atoms): 160 to 443 s each on 8 vCPUs (AMD EPYC).", "the molecule H₂ in each method, in our DFT code (2 atoms): 44 s on one H200.", "rough r²SCAN relaxations of a search, in our DFT code, 27 runs (168 to 169 atoms): 87 to 3,314 s each on 4 vCPUs (AMD EPYC, Intel Xeon).", "single points in HSE06, DD-PBE0, HISS, with the search for lower states, in our DFT code (169 atoms): 41 s on one H100.", "HSE06 relaxation and single point, in our DFT code (169 atoms): 36 s on one H100.", "rough r²SCAN relaxations of a search, in our DFT code (168 atoms): 12 s on one H200.", "r²SCAN relaxation and single point, in our DFT code (168 atoms): 15 s on one H200.", "single points in r²SCAN, HSE06, DD-PBE0, HISS, with the search for lower states, in our DFT code (168 atoms): 146 s on one H200.", "single points in HSE06, with the search for lower states, in our DFT code (168 atoms): 41 s on one H200."]}